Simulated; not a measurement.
{"material": "amorphous Ga₀.₈Zn₀.₂O₁.₄ on GaN", "family": "amorphous insulators on GaN and silicon carbide", "design": {"channel": "GaN", "host": "Ga", "guest": "Zn", "share": 0.2, "nitrogen": 0}, "what": "band alignment of amorphous Ga₀.₈Zn₀.₂O₁.₄ on GaN(0001)", "method": "The line-up is the mean of 10 stacks in r²SCAN, and the insulator's edges are the median of 6 vibrating cells in dielectric-dependent PBE0. All were quenched with the learned potential PET-MAD. The channel's edges are HSE06's, with spin–orbit coupling. The code is our DFT code, but for the channel's lattice and spin–orbit shift and the permittivity, which are VASP's. The interfaces are abrupt, with no interlayer. A stack has a gap if r²SCAN gives it over 0.3 eV at its one k-point. The others are averaged in, and the barriers are unsound if they are the majority. The optical permittivity is from r²SCAN in VASP.", "check_against_measurements": {"summary": "Barriers for holes were compared with 18 photoemission values from three groups, mostly of simple oxides on GaN. A change of insulator within one group's values was 0.63 eV off, against 1.03 eV for predicting no change, but among the metal oxides alone it was hardly better than predicting no change. Barriers for electrons failed the same check (1.6 eV off, no better than no change), and oxynitrides, the interface's own dipole and the other properties are unchecked.", "properties": {"barrier for holes": {"bar": "missed, with an error in a change of 0.63 eV, where 0.5 was allowed and predicting no change gives 1.03", "least_change_taken_as_resolved": "0.65 eV"}}, "failed": {"barrier for electrons": "an error in a change of 1.63 eV, against a bar of 0.50 and 1.60 for predicting no change"}}, "known_limit": "Against 12 measured cases on GaN and SiC, ten of this method's conduction edges were within about 0.8 eV, as often high as low. MgO's was about 3 eV too low, and that of an oxide of Al and Ti 1.5 eV too high. So a change in the barrier for electrons between insulators was no better than predicting none.", "caveats": ["By our own rule, a cell is partly crystallised if its cations' strongest Bragg peak is over half a perfect crystal's. Glassy ones have 0.15 to 0.4 of it, and some lie between.", "The hybrid's gaps of these glasses can miss those of real films by about 2 eV either way. Silica's is 9.9 eV against a measured 8.9 (Afanas'ev and Stesmans, 2000), and MgO's barriers on GaN are 2.3 eV for holes and 0.1 for electrons, against a measured 1.2 and 2.8 (Supardan and colleagues, 2019)."], "against_photoemission": "This very pair wasn't compared. In the check's Ga₂O₃ on GaN, the insulator's conduction edge over the channel's valence edge is 0.38 eV below one group's measured value, and the barrier for holes is within 0.1 eV of one group's measured value. This design may miss by another amount.", "percent_of_stacks_with_a_gap": 100.0, "channel_gap_ev": 3.154, "values": {"electron_barrier_ev": 0.16, "hole_barrier_ev": 1.326, "insulator_gap_ev": 4.64, "density_g_cm3": 4.822, "optical_permittivity": 3.354}, "standard_errors_of_sampling": {"electron_barrier_ev": 0.082, "hole_barrier_ev": 0.086, "insulator_gap_ev": 0.051, "density_g_cm3": 0.065, "optical_permittivity": 0.033}, "partly_crystallised_but_counted_with_the_rest": {"stacks": "0 of 10", "cells_of_the_glass": "0 of 6"}, "definitions": "The barrier for holes is the channel's valence edge less the insulator's, and that for electrons is the insulator's conduction edge less the channel's. By our own rule, the glass's valence edge passes over one filled level for every 20 anions, which in oxides usually puts it 0.2 to 0.7 eV under the highest, and with nitrogen can put it further. Its conduction edge passes over up to as many empty levels that are spread over fewer than ten atoms.", "run_times": ["r²SCAN and HSE06 on the channel's crystal in our DFT code (4 atoms): 11 s on 16 vCPUs (Intel Xeon).", "melt, quench and vibrations of the glass with PET-MAD, 6 runs (132 atoms): 1,485 to 2,927 s each on 4 vCPUs (AMD EPYC, Intel Xeon).", "r²SCAN relaxation of the glass in our DFT code, 6 runs (132 atoms): 307 to 552 s each on 16 vCPUs (Intel Xeon).", "levels of the glass in our DFT code, once with HSE06 and twice with dielectric-dependent PBE0, 6 runs (132 atoms): 483 to 1,425 s each on 16 vCPUs (AMD EPYC, Intel Xeon).", "melt and quench of the insulator on the channel with PET-MAD, 10 runs (309 atoms): 1,252 to 4,178 s each on 16 vCPUs (AMD EPYC, Intel Xeon).", "r²SCAN relaxation of the stack in our DFT code, 10 runs (399 atoms): 304 to 793 s each on 16 vCPUs (AMD EPYC, Intel Xeon)."]}